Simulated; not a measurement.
{"formula": "LaYInAl", "space_group": "F-43m", "property": "Bader charges", "method": {"name": "r²SCAN, with Bader's analysis of the density", "program": "our DFT code", "known_error": "In our tests on over 100 crystals, our DFT code's and VASP's mean charges of an element differed by 0.01 e in the median, and by about 0.3 e at most, in perchlorates, where our DFT code's match a calculation with all the electrons."}, "notes": ["A Bader charge is not an oxidation state: in a salt it's usually smaller, and in an alloy it also counts how the atoms share the space.", "Our own script averages the atoms' charges, and gives any maximum of the density on a bond between two like atoms of a non-metal or metalloid to those atoms.", "Electrons between the atoms, as in an electride, count as an atom's unless the density has a maximum there."], "values": {"mean_charges_e": {"La": 1.09, "Y": 1.43, "In": -1.28, "Al": -1.23}, "mean_basin_volumes_Å3": {"La": 25.1, "Y": 18.9, "In": 33.5, "Al": 31.4}}, "structure": {"cell": {"a": 7.58}, "sites": [["La", "4a", 0, 0, 0], ["Y", "4b", 0.5, 0.5, 0.5], ["In", "4c", 0.25, 0.25, 0.25], ["Al", "4d", 0.75, 0.75, 0.75]], "relaxed_in": "r²SCAN", "starting_structure": "a calculated one from the Alexandria database"}, "ground_state": {"method": "r²SCAN", "program": "our DFT code", "energy_above_hull_meV_per_atom": 86, "magnetic_order": "none"}, "run_times": {"this_property": ["Our DFT code, r²SCAN single point with Bader charges (4 atoms, 2,000 k-points): 14 s on 4 vCPUs (Intel Xeon)."]}}